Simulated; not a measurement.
{"formula": "AsO2", "space_group": "Pnma", "property": "band gap under pressure", "method": {"name": "r²SCAN+rVV10, from cells of slightly less and more volume with the shape and atoms relaxed, at 0 K", "program": "our DFT code", "known_error": "In our tests of r²SCAN on nine mostly stiff crystals without moments, the gap's dE/d ln V was on average 1.0 eV from the measured one and its dE/dP 7 meV per GPa, though a soft crystal's error per GPa can be many times that."}, "notes": ["Its molecules, chains or layers are only weakly bound to one another, so the modulus, and any slope per GPa, is rough.", "The remaining notes are on the crystal's structure and ground state.", "The gap in r²SCAN+rVV10 is typically 20 to 30% too narrow, by our tests."], "caution": "Some of these results are doubtful; see the notes after them.", "values": {"gap_slope_with_pressure_meV_per_GPa": 7.4, "gap_slope_with_log_volume_eV": -0.27, "least_direct_gap_slope_with_log_volume_eV": null, "hydrostatic_bulk_modulus_GPa": 36.3}, "structure": {"cell": {"a": 8.458, "b": 5.242, "c": 7.251}, "sites": [["As", "4c", 0.0722, 0.25, 0.1731], ["As", "4c", 0.2665, 0.25, 0.8044], ["O", "4c", 0.2495, 0.25, 0.0555], ["O", "4c", 0.4069, 0.25, 0.4434], ["O", "8d", 0.0846, 0.5045, 0.321]], "relaxed_in": "r²SCAN+rVV10", "starting_structure": "a measured one from the Crystallography Open Database"}, "ground_state": {"method": "r²SCAN+rVV10", "program": "our DFT code", "energy_above_hull_meV_per_atom": 0, "band_gap_eV": 4.49, "magnetic_order": "none"}, "notes_on_the_results": {"notes": ["With 2% less and more volume (steps of 0.02 in ln V), and the shape and atoms relaxed, the pressure changes by +0.78 and −0.67 GPa, which is a bulk modulus of 36.3 GPa. Each 1% of volume changes a by 0.64%, b by 0.03% and c by 0.32%.", "The r²SCAN+rVV10 gap changes by +5 meV when squeezed and by −6 meV when stretched, so dE/d ln V is −0.27 eV and dE/dP is 7.4 meV per GPa.", "The least direct gap changes by −2 meV when squeezed and by −30 meV when stretched. Those make no single slope. The squeezed side alone gives a dE/d ln V of 0.12 eV and the stretched side −1.52, and neither counts as a result.", "A slope of under 1 eV in the volume is within the method's error, so even its sign is unsure.", "The remaining notes are on the crystal's structure and ground state.", "Only estimates put some other structures of this formula higher, so one may still be lower. They rest partly on a stored DFT result in ABINIT's r²SCAN, shifted by a fit to the scale of our DFT code's r²SCAN+rVV10, and partly on structures that a learned potential relaxed, and DFT didn't."]}, "run_times": {"this_property": ["Our DFT code, r²SCAN+rVV10 relaxation in a fixed cell, 6 runs (24 atoms, 120 k-points): from 12 s (1 step) to 46 s (7 steps) on 16 vCPUs (AMD EPYC), summing to 2.7 min.", "Our DFT code, r²SCAN+rVV10 single point with band energies, 3 runs (24 atoms, 36 k-points, bands at 48 k-points): 11 to 13 s each on 16 vCPUs (AMD EPYC), summing to 35 s.", "Together these used 53 vCPU-minutes."]}}